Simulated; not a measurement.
{"formula": "RbSrNpBr6", "space_group": "P-31c", "property": "band gap", "method": {"name": "HSE06, without phonons or spin–orbit coupling", "program": "dft", "known_error": "We have no test on such magnets, and in our tests on four magnetic dioxides of actinides HSE06 missed the measured gap by 0.3 eV on average."}, "notes": ["The least direct gap is taken within one spin.", "Spin–orbit coupling, which is left out, splits a partly filled f shell, and may change this gap markedly.", "The remaining notes are on the crystal's structure and ground state.", "A partly filled 5f shell has several states in r²SCAN, and a calculation can end in one that is up to 0.1 eV per atom above the lowest, with another gap and another ranking of the magnetic orders.", "The ground state's moments on neptunium are the spins alone, without the orbital moments that spin–orbit coupling brings. The real moments on neptunium, and their order, may be quite different, or they may vanish.", "r²SCAN puts the filled 5f levels of neptunium too high and the empty ones too low, so the real gap may be much wider than r²SCAN's, as it was by 1.5 to 2 eV in our tests of three dioxides.", "r²SCAN+rVV10 can choose the wrong magnetic order, or give one to a crystal that really has none."], "caution": "The crystal's structure or ground state is in some doubt; see the notes after the results.", "values": {"band_gap_eV": 3.79, "gap_type": "indirect", "valence_top_at": "Γ", "conduction_bottom_at": "L", "least_direct_gap_eV": 3.83, "least_direct_gap_at": "Γ", "band_gap_with_spin_orbit_eV": null}, "structure": {"cell": {"a": 7.772, "c": 13.752}, "sites": [["Rb", "2b", 0, 0, 0], ["Sr", "2c", "1/3", "2/3", 0.25], ["Np", "2d", "2/3", "1/3", 0.25], ["Br", "12i", 0.0132, 0.3775, 0.6292]], "relaxed_in": "r²SCAN+rVV10", "starting_structure": "a calculated one from the Alexandria database"}, "ground_state": {"method": "r²SCAN+rVV10", "program": "dft", "energy_above_hull_meV_per_atom": 70, "band_gap_eV": 1.91, "band_gap_with_spin_orbit_eV": 1.76, "magnetic_order": "ferromagnetic", "kind_of_order_is_decided_in_this_method": false}, "notes_on_the_results": {"notes": ["Both edges belong to the majority spin.", "HSE06 with spin–orbit coupling isn't set up here for magnets. The change that the coupling makes in r²SCAN+rVV10 would leave a gap of 3.64 eV, but what it does to this partly filled shell there needn't hold in HSE06.", "The remaining notes are on the crystal's structure and ground state.", "The magnetic order is undecided, since the lowest states are too close to rank with confidence. The spins lie 7.7 Å or more apart and hardly couple, so they would be paramagnetic at all but the lowest temperatures.", "A distortion to a lower symmetry strains the crystal by up to 0.8% and shifts atoms by up to 0.03 Å, which is averaged out in the structure that is given."]}, "run_times": {"this_property": ["HSE06 single point with band energies, 2 runs (18 atoms, 12 k-points, bands at 3 k-points, spin-polarised): 7.8 to 12 min each on 32 vCPUs (Intel Xeon).", "PBEsol+U single point, 3 runs (18 atoms, 4 k-points, spin-polarised): 39 s to 3.7 min each on 4 vCPUs (Intel Xeon), summing to 5.6 min.", "PBEsol+U search for the lowest filling of the orbitals (18 atoms, 4 k-points, spin-polarised, light settings): 4.9 min on 4 vCPUs (Intel Xeon).", "Together these used 11 vCPU-hours."]}}